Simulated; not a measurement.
{"formula": "CsTmCdBr6", "space_group": "P312", "property": "effective masses", "method": {"name": "r²SCAN+rVV10 without spin–orbit coupling or phonons, as the bare bands' conductivity masses, averaged over each edge's carriers at 300 K", "program": "Our DFT code and BoltzTraP2 26.3.1"}, "notes": ["A carrier's mass is the harmonic mean over directions.", "The distance to the next band is the least at one k-point, among the states within 0.1 eV of the edge.", "Real 4f levels, which are left out, can lie within the gap, and then take the place of a band edge.", "The remaining notes are on the crystal's structure and ground state.", "Tm is calculated as trivalent, with its 4f electrons held in the core, so their moment and levels are left out. Its PAW file is pslibrary's, regenerated with an added f projector that was set by agreement with VASP.", "Tm's empty 4f level may really lie below the conduction band, and narrow the gap.", "The gap in r²SCAN+rVV10 is usually too narrow, unless a real 4f level lies inside it."], "caution": "Some of these results are doubtful; see the notes after them.", "values": {"electron_mass_mₑ": 0.7, "electron_masses_by_direction_mₑ": {"in the ab plane": 0.58, "along c": 1.2}, "electron_density_of_states_mass_mₑ": 0.68, "effective_density_of_conduction_states_at_300_K_per_cm3": 1.4e+19, "conduction_bottom_at": "Γ", "distance_to_the_next_conduction_band_eV": 1.15, "hole_mass_mₑ": 6.0, "hole_masses_by_direction_mₑ": {"in the ab plane": 4.2, "along c": 32}, "hole_density_of_states_mass_mₑ": 11, "effective_density_of_valence_states_at_300_K_per_cm3": 9e+20, "valence_top_at": "Γ", "distance_to_the_next_valence_band_eV": 0.0}, "structure": {"cell": {"a": 7.1, "c": 8.046}, "sites": [["Cs", "1a", 0, 0, 0], ["Tm", "1d", "1/3", "2/3", 0.5], ["Cd", "1f", "2/3", "1/3", 0.5], ["Br", "6l", 0.0023, 0.3695, 0.6992]], "relaxed_in": "r²SCAN+rVV10", "starting_structure": "a calculated one from the Alexandria database"}, "ground_state": {"method": "r²SCAN+rVV10", "program": "our DFT code", "energy_above_hull_meV_per_atom": 46, "magnetic_order_without_4f_moments": "none"}, "notes_on_the_results": {"on_the_method": {"known_error": "We have no test on bands as narrow as its holes', whose masses depend strongly on the functional, and whose real carriers often hop as small polarons."}}, "run_times": {"this_property": ["Our DFT code, r²SCAN+rVV10 single point with band energies, 2 runs (9 atoms, 48 k-points): 16 s (bands at 1 k-point) and 26 s (bands at 27 k-points) on 4 vCPUs (Intel Xeon).", "Our DFT code, r²SCAN+rVV10 single point with band energies, 4 runs (9 atoms, 48 k-points): from 13 s (bands at 115 k-points) to 36 s (bands at 320 k-points) on 16 vCPUs (Intel Xeon), summing to 95 s.", "BoltzTraP2, band interpolation and Boltzmann transport (9 atoms, 8 bands, 235 irreducible k-points): 4 s on 4 vCPUs (AMD EPYC).", "Together these used 28 vCPU-minutes."]}}